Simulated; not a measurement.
{"formula": "SrIr2Ga5", "space_group": "Immm", "property": "Bader charges", "method": {"name": "r²SCAN, with Bader's analysis of the density", "program": "our DFT code", "known_error": "In our tests on over 100 crystals, our DFT code's and VASP's mean charges of an element differed by 0.01 e in the median, and by about 0.3 e at most, in perchlorates, where our DFT code's match a calculation with all the electrons."}, "notes": ["Sites are numbered by element in the order of the structure's list, and are given only where an element's atoms differ by 0.05 e or more.", "A Bader charge is not an oxidation state: in a salt it's usually smaller, and in an alloy it also counts how the atoms share the space.", "Our own script averages the atoms' charges, and gives any maximum of the density on a bond between two like atoms of a non-metal or metalloid to those atoms.", "Electrons between the atoms, as in an electride, count as an atom's unless the density has a maximum there.", "The values leave out spin–orbit coupling."], "values": {"mean_charges_e": {"Sr": 1.4, "Ir": -1.46, "Ga": 0.31}, "charges_of_unlike_sites_e": {"Ga1": 0.36, "Ga2": 0.29}, "mean_basin_volumes_Å3": {"Sr": 19.0, "Ir": 24.5, "Ga": 16.5}}, "structure": {"cell": {"a": 4.05, "b": 7.193, "c": 10.329}, "sites": [["Sr", "2a", 0, 0, 0], ["Ir", "4j", 0.5, 0, 0.27], ["Ga", "2d", 0.5, 0, 0.5], ["Ga", "8l", 0, 0.1979, 0.3462]], "relaxed_in": "r²SCAN", "starting_structure": "a calculated one from the Alexandria database"}, "ground_state": {"method": "r²SCAN", "program": "our DFT code", "energy_above_hull_meV_per_atom": 31, "magnetic_order": "none"}, "run_times": {"this_property": ["Our DFT code, r²SCAN single point with Bader charges (8 atoms, 576 k-points): 38 s on 4 vCPUs (AMD EPYC)."]}}